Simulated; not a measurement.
{"formula": "MgZrCuZn", "space_group": "F-43m", "property": "orbital make-up of the electronic states", "method": {"name": "r²SCAN, with Löwdin's projections of the states", "program": "our DFT code", "known_error": "In our tests on 61 crystals, our DFT code and VASP agreed within 0.05 eV on a centre and 1 point on a share nine times in ten, but another choice of orbitals often changes a share by 10 to 60% of itself, and typically moves a centre by 0.1 eV, or by 0.3 for an early metal's d and 0.7 for a metal's p."}, "notes": ["Our DFT code projects the states on free atoms' orbitals, made orthogonal by Löwdin's method, and our own script averages over energy, so counts and shares are approximate.", "A shell's centre is the mean energy of the middle 80% of its filled states, over all its element's atoms, and its marks are the means around their 10% and 90% points. Its count includes its share of the bonds, so a formally empty shell has one too.", "In our tests against measurement (in arXiv:1505.05245 and arXiv:2007.11150), r²SCAN put the d states of Zn and Cd 1.6 to 3.2 eV too high.", "Energies are from the Fermi level, and states are counted down to −12 eV, or −17 for Zr 4d and Zn 3d. A shell may have gaps between its marks, so its centre is a mean and needn't be a level. Weight in a distant band can pull a mark far out, and the centre too.", "Densities of states are of both spins, and are converged to about 5%, except beside narrow peaks and in dips. Those at the Fermi level are averaged over about 0.1 eV, so beside a steep edge they take in its tail.", "The rest of the states lies in shells that aren't named, such as most elements' outer s, or in no orbital, as between the atoms. Most metals' empty p shells aren't projected on, so their neighbours' counts and shares take in part of that weight."], "values": {"filled_shells": {"Zr 4d": {"electrons_per_atom": 3.8, "centre_eV": -2.2, "lower_mark_eV": -4.9, "upper_mark_eV": -0.6}, "Cu 3d": {"electrons_per_atom": 9.7, "centre_eV": -3.44, "lower_mark_eV": -3.9, "upper_mark_eV": -2.8}, "Zn 3d": {"electrons_per_atom": 9.9, "centre_eV": -7.67, "lower_mark_eV": -7.8, "upper_mark_eV": -7.6}}, "states_at_the_fermi_level_per_eV_per_atom": 0.39, "mean_states_per_eV_per_atom_in_ranges_from_the_fermi_level": {"−1.5 to 0 eV": 0.48, "−0.3 to 0 eV": 0.34, "0 to 0.3 eV": 0.46, "0 to 1.5 eV": 0.61}, "shares_at_the_fermi_level_percent": {"Zr 4d": 59, "Cu 3d": 7, "Zn 3d": 1, "the rest": 34}, "states_at_the_fermi_level_per_eV_per_atom_of_its_element": {"Zr 4d": 0.92, "Cu 3d": 0.11, "Zn 3d": 0.012}}, "structure": {"cell": {"a": 6.435}, "sites": [["Mg", "4a", 0, 0, 0], ["Zr", "4b", 0.5, 0.5, 0.5], ["Cu", "4c", 0.25, 0.25, 0.25], ["Zn", "4d", 0.75, 0.75, 0.75]], "relaxed_in": "r²SCAN", "starting_structure": "a calculated one from the Alexandria database"}, "ground_state": {"method": "r²SCAN", "program": "our DFT code", "energy_above_hull_meV_per_atom": 10, "magnetic_order": "none"}, "notes_on_the_results": {"notes": ["Within 1.5 eV of the Fermi level the density of states, per eV and atom and averaged over about 0.1 eV, is highest (1.47) at the upper end of that range. Within 1.5 eV of the Fermi level it is lowest (0.25) at −0.45 eV."]}, "run_times": {"this_property": ["Our DFT code, r²SCAN single point with density of states (4 atoms, 10×10×10 k-mesh, 18×18×18 k-mesh for the density of states): 20 s on 4 vCPUs (AMD EPYC)."]}}